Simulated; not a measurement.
{"material": "amorphous SiO₂/largely crystalline HfO₂ with an oxide layer of 75% Lu and 25% Be", "family": "dipole layers between amorphous silica and largely crystalline hafnia", "design": {"dopant": "Lu", "codopant": "Be", "share": 25}, "added_cations_1e14_per_cm2": {"Be": 1.81, "Lu": 5.44}, "method": "Learned potentials made this structure. NEP89 quenched the two films, and PET-MAD relaxed them, and then, with every mass set to 25 u, melted the middle of the stack at 5000 K, held it at 3200 K for 4.5 ps, cooled it to 1400 K in 9 ps and then to 100 K, and relaxed it. r²SCAN at 500 eV (PAW, Γ point, dipole correction) then relaxed it for up to 12 steps, towards 0.12 eV/Å. Atoms tagged 0 stayed where the potentials put them, and those tagged 2 moved as one body. The undoped stacks' and crystalline oxides' values were calculated beforehand in the DFT code, with the same PAW files. A threshold shift is the vacuum step of a blank, which is the same stack with a layer of HfO₂, less this stack's.", "check_against_measurements": "This method missed its check: for six elements, differences between mean shifts were 0.32 V off, where 0.25 was allowed and predicting no change gives 0.44. That supports a large change's direction, and not its size. The other quantities are unchecked. No measured shift was compared for Be. No measured shift was compared for Lu.", "limits": "There is no silicon channel, gate metal or fixed charge, and the layer was put at the interface by hand. The potentials have no explicit long-range electrostatics. PET-MAD's energies favour large dipoles more than r²SCAN's do, so it probably exaggerates differences between layers. The slab's free faces can set its gap. The melt's height is fixed by an assumed volume for each oxide, which the added thickness mostly repeats.", "note": "This is one small glass. Its step scatters from glass to glass by 0.6 to 1.2 V, depending on the layer, so only the mean of many is a prediction. A state's shares are as the DFT code divides it among the atoms, and another division would give other shares.", "zero_of_the_shifts": "The blank only adds HfO₂ to HfO₂, which should shift nothing, yet its vacuum step lies 0.26 ± 0.05 V from that of the stack with no layer, for an unknown cause. So the zero of these shifts is unsure by about that much, and those from the blank were mostly more negative than the measured ones. This layer's mean shift is negative from the blank and positive from the stack with no layer, so the calculation doesn't show which way it moves a threshold.", "threshold_shift_of_all_cells_V": {"mean": -0.246, "standard_error": 0.077, "cells": 128, "mean_from_the_stack_with_no_layer": 0.019}, "r2SCAN": {"vacuum_step_hafnia_less_silica_eV": -1.319, "slab_gap_eV": 3.993, "highest_filled_state_shares": {"O": 0.92, "Si": 0.0, "Hf": 0.02, "Lu": 0.05, "Be": 0.0}, "lowest_empty_state_shares": {"O": 0.4, "Si": 0.0, "Hf": 0.6, "Lu": 0.0, "Be": 0.0}, "threshold_shift_V": -0.377, "largest_force_left_eV_per_angstrom": 0.616, "dopants": {"Be": {"effective_coordination_number": 3.93, "oxygen_bond_angstrom": 1.651, "share_of_its_oxygens_on_Si": 0.25, "share_of_its_oxygens_on_Hf": 0.88}, "Lu": {"effective_coordination_number": 5.12, "oxygen_bond_angstrom": 2.21, "share_of_its_oxygens_on_Si": 0.7, "share_of_its_oxygens_on_Hf": 0.39}}, "Si_O_Si_bridges": 39, "oxygens_on_one_Si": 18, "O_O_bonds": 0}, "structure_from_the_learned_potentials": {"cell_angstrom": [10.5, 10.5, 29.0], "elements": "O O O O O Si Si O O O O O O O Si O O Si O O O Si Si Si Si O O Si O O O Si O Si O O O O O O O Si O O O Si O Si O O Si Si O O Si O Si O O Si Si O O O Si O Si O O Si O Si O O O O Hf Hf O Hf Hf O O O O O O O O Hf O O Hf Hf O Hf O Hf Hf O O O Hf O Hf Hf O Hf O Hf O O O O Hf O Hf Hf O Hf O Hf O Hf O O O O O O O O O O O O O O O Hf Hf Hf O O O Lu O O O O Lu O O O O O Lu Lu Be Be O Lu Lu", "tags": "0001000011000001111000010111010011111001001001101011111011010011100111102112122122111112222121222111112112221121221212221112111222121122212121121111111111111111111", "positions_angstrom": [[8.595, 2.858, 5.484], [7.49, 2.323, 7.794], [4.572, 2.184, 8.078], [0.781, 9.477, 12.862], [8.938, 7.068, 8.735], [7.246, 3.088, 6.385], [4.482, 1.883, 6.489], [7.182, 4.684, 6.667], [7.383, 3.505, 15.108], [4.583, 0.076, 9.854], [0.291, 10.341, 8.148], [3.583, 8.041, 6.032], [9.866, 8.601, 6.442], [5.073, 6.066, 6.596], [10.054, 2.414, 6.086], [7.21, 8.656, 15.641], [9.647, 3.945, 12.266], [4.433, 1.692, 9.648], [2.986, 2.073, 10.303], [5.875, 2.416, 5.805], [7.478, 7.368, 6.633], [3.532, 6.531, 6.636], [8.811, 2.454, 8.716], [10.174, 9.888, 14.068], [6.568, 6.095, 7.17], [8.676, 3.67, 9.734], [2.308, 9.527, 10.807], [5.854, 2.696, 12.17], [2.935, 6.519, 8.156], [3.593, 5.261, 10.22], [10.207, 0.818, 5.748], [3.209, 9.513, 6.619], [7.218, 3.633, 12.029], [0.844, 10.012, 11.318], [2.939, 1.048, 12.932], [0.807, 1.131, 11.354], [8.958, 1.127, 9.628], [2.65, 5.409, 5.822], [6.499, 6.269, 8.791], [5.542, 2.37, 10.601], [4.184, 0.282, 6.244], [2.167, 3.931, 6.363], [1.073, 5.504, 10.028], [8.343, 9.506, 8.261], [10.048, 2.59, 7.696], [7.684, 6.831, 9.795], [2.904, 2.546, 18.795], [9.527, 10.202, 9.158], [8.253, 5.843, 10.943], [0.786, 3.398, 5.66], [3.987, 6.555, 11.156], [2.21, 1.9, 11.722], [10.096, 9.442, 10.472], [4.177, 7.901, 10.211], [0.337, 1.628, 16.036], [2.064, 4.099, 7.997], [3.575, 9.308, 9.764], [1.926, 3.319, 12.464], [1.741, 9.798, 6.024], [8.48, 4.281, 11.21], [8.673, 8.107, 7.466], [3.147, 9.31, 8.222], [0.686, 5.605, 14.208], [5.454, 6.417, 11.883], [6.343, 7.784, 12.162], [3.262, 2.797, 5.958], [2.335, 5.307, 9.068], [7.091, 8.057, 10.69], [5.252, 8.914, 12.681], [4.064, 0.449, 16.287], [7.463, 7.857, 13.316], [0.245, 10.005, 6.558], [4.091, 2.701, 23.45], [2.742, 9.918, 19.518], [0.034, 0.989, 17.561], [1.649, 2.7, 23.51], [9.3, 1.04, 19.311], [2.798, 4.45, 23.085], [9.299, 7.949, 21.496], [8.892, 4.497, 15.952], [0.21, 6.199, 21.986], [9.339, 9.704, 23.446], [7.607, 4.662, 17.509], [1.031, 5.64, 17.098], [8.831, 6.364, 15.454], [5.26, 9.728, 19.92], [8.888, 0.219, 13.563], [9.339, 2.704, 23.449], [6.897, 2.702, 23.503], [2.798, 0.949, 23.084], [6.578, 0.952, 21.685], [7.951, 2.491, 19.148], [8.044, 4.451, 23.077], [4.071, 0.931, 19.422], [1.649, 9.698, 23.509], [0.212, 2.701, 21.98], [9.301, 0.958, 21.492], [6.771, 9.498, 17.349], [1.342, 9.518, 18.081], [7.028, 0.712, 16.168], [9.747, 8.496, 14.722], [0.572, 0.361, 15.045], [2.798, 7.948, 23.086], [5.12, 4.551, 17.728], [6.416, 6.208, 18.25], [5.46, 6.202, 21.976], [6.574, 4.452, 21.686], [8.045, 7.95, 23.078], [5.258, 7.964, 17.838], [1.307, 3.661, 18.015], [4.051, 0.952, 21.498], [2.061, 8.106, 15.084], [6.898, 6.202, 23.502], [4.091, 9.704, 23.456], [0.541, 6.974, 15.569], [4.05, 7.956, 21.499], [4.011, 8.157, 19.404], [8.048, 0.952, 23.076], [1.326, 0.95, 21.694], [0.214, 9.699, 21.979], [9.86, 3.842, 17.648], [8.85, 4.276, 19.361], [8.109, 10.033, 18.803], [5.46, 2.701, 21.977], [5.229, 2.61, 19.888], [10.485, 6.28, 19.636], [0.075, 2.837, 19.794], [1.324, 4.452, 21.699], [1.651, 6.199, 23.517], [4.094, 6.202, 23.453], [0.015, 9.696, 19.763], [6.899, 9.702, 23.504], [10.401, 8.214, 17.563], [2.255, 7.688, 18.52], [9.296, 4.457, 21.493], [4.047, 4.455, 21.496], [9.339, 6.201, 23.457], [4.987, 6.222, 19.808], [1.326, 7.946, 21.697], [9.24, 7.897, 19.222], [5.46, 9.702, 21.98], [4.088, 4.242, 19.375], [4.359, 2.013, 15.854], [6.576, 7.952, 21.687], [6.513, 1.452, 13.005], [3.172, 2.764, 14.216], [4.712, 3.396, 13.027], [9.731, 2.571, 15.304], [7.792, 5.995, 19.722], [5.028, 0.393, 17.661], [6.586, 10.029, 14.126], [2.294, 5.059, 19.09], [1.605, 2.674, 16.184], [7.761, 7.694, 17.924], [4.488, 9.986, 15.061], [2.615, 0.064, 16.888], [8.464, 2.354, 13.536], [1.105, 5.241, 12.165], [8.22, 7.728, 14.781], [1.364, 6.316, 18.56], [2.837, 6.848, 12.284], [6.309, 2.665, 16.772], [3.124, 8.922, 13.509]]}, "structure_after_r2SCAN": {"cell_angstrom": [10.5, 10.5, 29.0], "elements": "O O O O O Si Si O O O O O O O Si O O Si O O O Si Si Si Si O O Si O O O Si O Si O O O O O O O Si O O O Si O Si O O Si Si O O Si O Si O O Si Si O O O Si O Si O O Si O Si O O O O Hf Hf O Hf Hf O O O O O O O O Hf O O Hf Hf O Hf O Hf Hf O O O Hf O Hf Hf O Hf O Hf O O O O Hf O Hf Hf O Hf O Hf O Hf O O O O O O O O O O O O O O O Hf Hf Hf O O O Lu O O O O Lu O O O O O Lu Lu Be Be O Lu Lu", "tags": "0001000011000001111000010111010011111001001001101011111011010011100111102112122122111112222121222111112112221121221212221112111222121122212121121111111111111111111", "positions_angstrom": [[8.595, 2.858, 5.484], [7.49, 2.323, 7.794], [4.572, 2.184, 8.078], [0.949, 9.372, 12.736], [8.938, 7.068, 8.735], [7.246, 3.088, 6.385], [4.482, 1.883, 6.489], [7.182, 4.684, 6.667], [7.897, 3.686, 14.662], [4.691, 0.039, 9.792], [0.291, 10.341, 8.148], [3.583, 8.041, 6.032], [9.866, 8.601, 6.442], [5.073, 6.066, 6.596], [10.054, 2.414, 6.086], [7.626, 8.956, 15.478], [9.848, 3.953, 12.078], [4.51, 1.656, 9.612], [3.059, 2.039, 10.243], [5.875, 2.416, 5.805], [7.478, 7.368, 6.633], [3.532, 6.531, 6.636], [8.811, 2.454, 8.716], [10.354, 9.771, 13.939], [6.568, 6.095, 7.17], [8.761, 3.765, 9.599], [2.424, 9.544, 10.758], [6.078, 2.672, 12.038], [2.935, 6.519, 8.156], [3.623, 5.217, 10.166], [10.207, 0.818, 5.748], [3.209, 9.513, 6.619], [7.437, 3.564, 11.855], [0.94, 9.995, 11.24], [3.083, 1.044, 12.808], [0.874, 1.121, 11.338], [8.963, 1.136, 9.65], [2.65, 5.409, 5.822], [6.499, 6.269, 8.791], [5.674, 2.308, 10.507], [4.184, 0.282, 6.244], [2.167, 3.931, 6.363], [1.097, 5.529, 10.055], [8.343, 9.506, 8.261], [10.048, 2.59, 7.696], [7.706, 6.815, 9.771], [3.723, 2.67, 18.294], [9.527, 10.202, 9.158], [8.31, 5.867, 10.932], [0.786, 3.398, 5.66], [4.05, 6.507, 11.078], [2.285, 1.91, 11.651], [10.159, 9.438, 10.44], [4.245, 7.857, 10.143], [0.776, 1.62, 15.734], [2.064, 4.099, 7.997], [3.675, 9.282, 9.716], [2.058, 3.339, 12.396], [1.741, 9.798, 6.024], [8.638, 4.318, 11.092], [8.673, 8.107, 7.466], [3.147, 9.31, 8.222], [0.351, 5.508, 14.303], [5.527, 6.335, 11.785], [6.439, 7.672, 12.1], [3.262, 2.797, 5.958], [2.335, 5.307, 9.068], [7.163, 8.051, 10.657], [5.4, 8.867, 12.501], [4.491, 0.522, 15.925], [7.527, 7.721, 13.294], [0.245, 10.005, 6.558], [5.007, 2.838, 23.023], [3.541, 10.049, 19.137], [0.616, 1.063, 17.261], [2.566, 2.837, 23.084], [10.026, 1.146, 19.003], [3.715, 4.586, 22.658], [10.215, 8.086, 21.07], [9.466, 4.575, 15.54], [1.126, 6.336, 21.56], [10.256, 9.842, 23.02], [8.183, 4.402, 17.298], [1.79, 5.765, 16.814], [8.636, 6.436, 15.76], [6.141, 9.863, 19.417], [9.086, 0.087, 13.38], [10.255, 2.841, 23.022], [7.814, 2.839, 23.077], [3.714, 1.086, 22.657], [7.495, 1.089, 21.259], [8.807, 2.626, 19.266], [8.961, 4.588, 22.651], [4.822, 1.109, 19.032], [2.565, 9.835, 23.082], [1.128, 2.838, 21.554], [10.218, 1.095, 21.066], [7.348, 9.805, 17.25], [2.066, 9.583, 17.823], [7.65, 1.027, 16.185], [9.978, 8.326, 14.547], [0.809, 0.24, 14.844], [3.714, 8.085, 22.66], [5.703, 4.806, 17.13], [7.342, 6.347, 17.582], [6.376, 6.339, 21.55], [7.49, 4.589, 21.26], [8.962, 8.088, 22.652], [5.929, 8.02, 17.349], [2.042, 3.769, 17.673], [4.967, 1.089, 21.072], [2.398, 8.016, 14.798], [7.814, 6.339, 23.075], [5.008, 9.841, 23.029], [0.942, 7.111, 15.537], [4.966, 8.092, 21.073], [4.855, 8.255, 18.952], [8.964, 1.089, 22.649], [2.243, 1.088, 21.268], [1.13, 9.836, 21.553], [10.571, 3.999, 17.202], [9.634, 4.347, 18.976], [8.805, 10.216, 18.659], [6.377, 2.838, 21.551], [6.042, 2.762, 19.401], [11.382, 6.455, 19.322], [0.978, 3.026, 19.343], [2.241, 4.589, 21.272], [2.567, 6.336, 23.09], [5.01, 6.339, 23.026], [0.814, 9.821, 19.424], [7.815, 9.839, 23.078], [11.064, 8.298, 17.236], [3.029, 7.805, 18.167], [10.212, 4.594, 21.067], [4.963, 4.592, 21.07], [10.256, 6.338, 23.031], [5.969, 6.326, 19.326], [2.243, 8.083, 21.271], [9.947, 7.982, 18.941], [6.376, 9.839, 21.554], [4.944, 4.441, 18.891], [4.833, 2.067, 15.51], [7.492, 8.089, 21.261], [6.754, 1.448, 12.881], [3.463, 2.787, 14.053], [4.978, 3.473, 12.851], [10.16, 2.523, 14.968], [8.746, 6.172, 19.13], [5.43, 0.31, 17.251], [6.846, 9.966, 13.824], [3.11, 5.156, 18.746], [2.06, 2.673, 15.788], [8.37, 8.065, 17.764], [4.827, 10.059, 14.689], [3.009, 0.174, 16.422], [8.793, 2.282, 13.295], [1.161, 5.254, 12.166], [8.392, 7.744, 14.782], [2.19, 6.41, 18.272], [2.906, 6.806, 12.2], [6.774, 2.947, 16.27], [3.355, 9.091, 13.289]]}, "run_times": ["melt and quench of 2 cells with the learned potential PET-MAD, 64 runs (163 atoms): 2,660 to 5,688 s each on 4 vCPUs (AMD EPYC, Intel Xeon).", "r²SCAN relaxation, 128 runs (163 atoms): 134 to 571 s each on 16 vCPUs (AMD EPYC, Intel Xeon).", "HSE06 single point, 4 runs (163 atoms): 427 to 854 s each on 16 vCPUs (AMD EPYC, Intel Xeon)."]}